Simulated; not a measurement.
{"formula": "Ba2YCr3O7", "space_group": "Pmmm", "property": "electronic permittivity and Born charges", "method": {"name": "HSE06 perturbation theory, with the ions held, on the structure from r²SCAN+U (U = 1 eV on Cr), in its magnetic order", "program": "dft", "known_error": "In our tests of HSE06 on 15 magnetic insulators, beside four in which it gave no value or didn't finish, the electronic permittivity was typically 6% from the measured one, and no crystal's mean error was much over 10%, except in two compounds of Eu, whose values were 20 and 51% too high."}, "notes": ["The indices and the reflectance, at normal incidence, hold well below the gap and above the vibrations, and the polarisability is by Clausius and Mossotti's relation. A single permittivity is a mean over directions, and the single index and the reflectance follow from the mean electronic permittivity. The principal indices are listed lowest first, and the birefringence is their spread.", "Tensors have x along a and y in the plane of a and b, and a Born tensor is that of the atom at its site's listed position, with a row for each direction of the field. An element's sites are numbered in the structure's order.", "The structure's stability wasn't tested in HSE06.", "The remaining notes are on the crystal's structure and ground state.", "In our tests on oxides, the gap in r²SCAN with a U missed measured ones by 0.5 eV on average, and was about as often too wide as too narrow.", "r²SCAN+U can choose the wrong magnetic order, or give one to a crystal that really has none."], "caution": "Some of these results are doubtful; see the notes after them.", "values": {"electronic_permittivity": 5.66, "refractive_index": 2.38, "principal_refractive_indices": [2.213, 2.309, 2.597], "birefringence": 0.383, "reflectance_below_the_gap": 0.166, "electronic_polarisability_Å3_per_formula_unit": 25.4, "electronic_permittivity_tensor": [[5.33, 0, 0], [0, 4.9, 0], [0, 0, 6.74]], "born_charges_e": [{"site": "Ba", "mean": 3.06, "tensor": [[3.23, 0, 0], [0, 2.7, 0], [0, 0, 3.25]]}, {"site": "Y", "mean": 3.02, "tensor": [[4.08, 0, 0], [0, 4.05, 0], [0, 0, 0.93]]}, {"site": "Cr1", "mean": 2.47, "tensor": [[-0.24, 0, 0], [0, 3.12, 0], [0, 0, 4.52]]}, {"site": "Cr2", "mean": 3.21, "tensor": [[2.96, 0, 0], [0, 2.92, 0], [0, 0, 3.76]]}, {"site": "O1", "mean": -2.6, "tensor": [[-1.54, 0, 0], [0, -3.59, 0], [0, 0, -2.68]]}, {"site": "O2", "mean": -2.22, "tensor": [[-3.39, 0, 0], [0, -2.13, 0], [0, 0, -1.14]]}, {"site": "O3", "mean": -2.23, "tensor": [[-2.2, 0, 0], [0, -3.35, 0], [0, 0, -1.16]]}, {"site": "O4", "mean": -3.27, "tensor": [[-1.76, 0, 0], [0, -1.93, 0], [0, 0, -6.1]]}]}, "structure": {"cell": {"a": 3.884, "b": 3.96, "c": 11.391}, "sites": [["Ba", "2q", 0, 0, 0.3191], ["Y", "1a", 0, 0, 0], ["Cr", "1h", 0.5, 0.5, 0.5], ["Cr", "2t", 0.5, 0.5, 0.1471], ["O", "1d", 0.5, 0, 0.5], ["O", "2r", 0, 0.5, 0.1246], ["O", "2s", 0.5, 0, 0.125], ["O", "2t", 0.5, 0.5, 0.3233]], "relaxed_in": "r²SCAN+U (U = 1 eV on Cr)", "starting_structure": "a calculated one from the Materials Project"}, "ground_state": {"method": "r²SCAN+U", "program": "dft", "energy_above_hull_meV_per_atom": 54, "magnetic_order": "antiferromagnetic"}, "notes_on_the_results": {"notes": ["Where the gap without exact exchange is narrow or closed, as it is here, HSE06's electronic permittivity can be far off.", "The remaining notes are on the crystal's structure and ground state.", "The lowest calculated mixture of competing phases rests on the fitted energy of Cr, with which that metal's compounds are usually off by 0.1 eV for each of its atoms, and seldom by over 0.3. Alloys and other metal-rich compounds of Cr are left out in r²SCAN+U, and one of them might lower the mixture."]}, "run_times": {"this_property": ["HSE06 single point (26 atoms, 32 k-points, spin-polarised): 4.6 min on 16 vCPUs (Intel Xeon).", "HSE06 DFPT permittivity and Born charges with their ground state (26 atoms, 32 k-points, further k-points of its own for the field's response, spin-polarised): 42 min on 32 vCPUs (Intel Xeon).", "Together these used 24 vCPU-hours."]}}